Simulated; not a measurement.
{"formula": "Tl2NiI2Cl2", "space_group": "Fmmm", "property": "effective masses", "method": {"name": "r²SCAN+U+rVV10 without spin–orbit coupling or phonons, as the bare bands' conductivity masses, averaged over each edge's carriers at 300 K", "program": "The DFT code and BoltzTraP2 26.3.1"}, "notes": ["A carrier's mass is the harmonic mean over directions.", "The distance to the next band is the least at one k-point, among the states within 0.1 eV of the edge.", "Spin–orbit coupling on its heavy atoms can change the masses markedly.", "The moments are held in their order, which a real crystal may have lost at 300 K. Another order, even of nearly the same energy, can halve or double a heavy mass.", "Values are capped at 50 mₑ. A heavier mass is only rough, and the interpolation's noise can make it far too light.", "These masses can depend strongly on the U, and with the same U two codes differed by a quarter in one of our tests. Real carriers in such a crystal may hop as small polarons, which are left out.", "The remaining notes are on the crystal's structure and ground state.", "In our tests on five chlorides and bromides, the gap in r²SCAN with a U was up to 1.5 eV too narrow.", "With spin–orbit coupling a gap in r²SCAN+U+rVV10 is usually too narrow, so it needn't be nearer the real one than the gap without.", "r²SCAN+U+rVV10 can choose the wrong magnetic order, or give one to a crystal that really has none."], "caution": "Some of these results are doubtful; see the notes after them.", "values": {"electron_mass_mₑ": 47, "electron_masses_by_direction_mₑ": {"along a": 19, "along c": "over 50", "along b": "over 50"}, "electron_density_of_states_mass_mₑ": 13, "effective_density_of_conduction_states_at_300_K_per_cm3": 1.1e+21, "distance_to_the_next_conduction_band_of_its_spin_eV": 0.39, "hole_mass_mₑ": 0.53, "hole_masses_by_direction_mₑ": {"along c": 0.27, "along a": 0.58, "along b": 4.5}, "hole_density_of_states_mass_mₑ": 0.82, "effective_density_of_valence_states_at_300_K_per_cm3": 1.9e+19, "distance_to_the_next_valence_band_of_its_spin_eV": 0.0}, "structure": {"cell": {"a": 8.362, "b": 9.547, "c": 11.622}, "sites": [["Tl", "8f", 0.25, 0.25, 0.25], ["Ni", "4a", 0, 0, 0], ["I", "8h", 0, 0.2853, 0], ["Cl", "8i", 0, 0, 0.1964]], "relaxed_in": "r²SCAN+U+rVV10 (U = 2.4 eV on Ni)", "starting_structure": "a calculated one from the Alexandria database"}, "ground_state": {"method": "r²SCAN+U+rVV10", "program": "dft", "energy_above_hull_meV_per_atom": 167, "magnetic_order": "antiferromagnetic"}, "notes_on_the_results": {"notes": ["Electrons: 19.1 mₑ along a, 93 along c and 6000 along b, with a harmonic mean of 47.5. Their density-of-states mass, with all bands and valleys, is 12.7 mₑ. At the edge's own wavevector, the next band of its spin lies 0.77 eV higher. Among the states within 0.1 eV of the edge, that vertical distance falls to about 0.39 eV.", "The magnetic cell is twice as large as the crystal's primitive cell. That folds the bands, so the next band can be the same one, brought from another wavevector."], "on_the_method": {"known_error": "We have no test on magnets or on bands as narrow as its electrons', whose masses depend strongly on the functional and the U, and whose real carriers often hop as small polarons."}}, "run_times": {"this_property": ["r²SCAN+U+rVV10 single point with band energies, 6 runs (14 atoms, 96 k-points, spin-polarised): from 21 s (bands at 19 k-points) to 8.8 min (bands at 127 k-points) on 16 vCPUs (Intel Xeon), summing to 13 min.", "BoltzTraP2, band interpolation and Boltzmann transport (14 atoms, 10 bands, 263 irreducible k-points): 13 s on 4 vCPUs (Intel Xeon).", "Together these used 3.5 vCPU-hours."]}}